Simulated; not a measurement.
{"formula": "PTeS3", "space_group": "P2_1/c", "property": "Bader charges", "method": {"name": "r²SCAN+rVV10, with Bader's analysis of the density", "program": "our DFT code", "known_error": "In our tests on over 100 crystals, our DFT code's and VASP's mean charges of an element differed by 0.01 e in the median, and by about 0.3 e at most, in perchlorates, where our DFT code's match a calculation with all the electrons."}, "notes": ["Sites are numbered by element in the order of the structure's list, and are given only where an element's atoms differ by 0.05 e or more.", "A Bader charge is not an oxidation state: in a salt it's usually smaller, and in an alloy it also counts how the atoms share the space.", "Our own script averages the atoms' charges, and gives any maximum of the density on a bond between two like atoms of a non-metal or metalloid to those atoms.", "The values leave out spin–orbit coupling.", "The remaining notes are on the crystal's structure and ground state.", "Without spin–orbit coupling, a narrow gap in r²SCAN+rVV10 of a compound of Sb, Te, Hg or Tl can be too wide as well as too narrow."], "caution": "The crystal's structure or ground state is in some doubt; see the notes after the results.", "values": {"mean_charges_e": {"P": 1.29, "Te": 0.68, "S": -0.66}, "charges_of_unlike_sites_e": {"S1": -0.56, "S2": -0.59, "S3": -0.82}, "mean_basin_volumes_Å3": {"P": 11.2, "Te": 32.8, "S": 28.9}}, "structure": {"cell": {"a": 6.258, "b": 9.948, "c": 10.019, "beta": 121.78}, "sites": [["P", "4e", 0.0583, 0.0852, 0.4537], ["Te", "4e", 0.2136, 0.1394, 0.178], ["S", "4e", 0.0749, 0.512, 0.2726], ["S", "4e", 0.1466, 0.7513, 0.053], ["S", "4e", 0.4213, 0.1214, 0.5919]], "relaxed_in": "r²SCAN+rVV10", "starting_structure": "a calculated one from the Alexandria database"}, "ground_state": {"method": "r²SCAN+rVV10", "program": "our DFT code", "energy_above_hull_meV_per_atom": 65, "magnetic_order": "none"}, "notes_on_the_results": {"notes": ["The remaining notes are on the crystal's structure and ground state.", "The crystal's relaxation moved far from the starting structure."]}, "run_times": {"this_property": ["Our DFT code, r²SCAN+rVV10 single point with Bader charges (20 atoms, 72 k-points): 13 s on 16 vCPUs (AMD EPYC)."]}}